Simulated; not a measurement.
{"formula": "MgZnTe2", "space_group": "I-42d", "property": "point defect", "of": {"defect": "Te vacancy"}, "method": {"name": "DD-RSH-CAM supercell at one k-point, with the atoms held where r²SCAN+rVV10 left them after a search in PBEsol, and corrected for its size", "program": "VASP 6.6.1, with our DFT code for the band gap and the permittivities, and pydefect 0.10.1 for the correction", "known_error": "Seven anion vacancies' levels were 0.2 eV from measured ones on average."}, "notes": ["Charges from +2 to −4 were calculated, in a supercell of 48 atoms whose images lie 11.7 Å apart. There, at one mean-value k-point, away from Γ, VASP relaxed 19 defect structures with PBEsol, and then, with r²SCAN+rVV10, the best at each charge that the defect held. A relaxation stops, often at its first step in the second functional, once it is predicted to gain under 4 meV more in the first or 8 meV in the second, and that gain is counted. One that runs out of steps may have up to 50 meV left. The size correction (after Kumagai and Oba) uses a static permittivity of 8.6 to 8.7 by axis.", "VASP then ran DD-RSH-CAM on seven of the defect's structures and on the perfect cell, with the atoms held. Those are the states that were stable in r²SCAN or might become so, and the hybrid hasn't tested any other charge. The valence-band top is the perfect cell's highest level, moved by r²SCAN's step from its k-point to the true top, and the gap of 3.4 eV is DD-RSH-CAM's by our DFT code. These values leave out spin–orbit coupling, which narrows the ground state's gap by 0.26 eV. DD-RSH-CAM's share of exact exchange falls from 100% at short range to 16% at long range, which is the inverse of the crystal's electronic permittivity, and is half way between at 0.4 Å.", "Only the nearest neighbours are listed, so longer bonds may be left out.", "The remaining notes are on the crystal's structure and ground state.", "The gap in r²SCAN+rVV10 is typically 20 to 30% too narrow, by our tests.", "With spin–orbit coupling a gap in r²SCAN+rVV10 is usually too narrow, so it needn't be nearer the real one than the gap without."], "caution": "Some of these results are doubtful; see the notes after them.", "structure": {"cell": {"a": 6.289, "c": 12.42}, "sites": [["Mg", "4a", 0, 0, 0], ["Zn", "4b", 0, 0, 0.5], ["Te", "8d", 0.2686, 0.25, 0.125]], "relaxed_in": "r²SCAN+rVV10", "starting_structure": "a calculated one from the Alexandria database"}, "values": {"host_band_gap_eV": 3.35, "stable_charges": [2, 0, -1, -2], "transition_levels": [{"charges": "+2/0", "above_valence_band_eV": 1.6, "below_conduction_band_eV": 1.75}, {"charges": "0/-1", "above_valence_band_eV": 2.49, "below_conduction_band_eV": 0.86}, {"charges": "-1/-2", "above_valence_band_eV": 2.49, "below_conduction_band_eV": 0.86}]}, "ground_state": {"method": "r²SCAN+rVV10", "program": "our DFT code", "energy_above_hull_meV_per_atom": 16, "magnetic_order": "none"}, "notes_on_the_results": {"notes": ["As the Fermi level rises through the gap, the defect's charge goes from +2 to 0, then −1, then −2. (+2/0) lies 1.60 eV above the valence-band top and 1.75 eV below the conduction-band bottom. It takes more than one electron at once (negative U), and there the charge +1 lies 0.17 eV higher. (0/−1) lies 2.49 eV above the valence-band top and 0.86 eV below the conduction-band bottom. (−1/−2) lies 2.49 eV above the valence-band top and 0.86 eV below the conduction-band bottom.", "Counting from the valence-band top, the study from r²SCAN+rVV10's energies, in HSE06's gap of 2.8 eV, has (+2/0) at 1.30 eV; (0/−1) at 2.01 eV; (−1/−2) at 2.09 eV. That puts (+2/0) 1.49 eV, (0/−1) 0.78 eV and (−1/−2) 0.70 eV below HSE06's conduction-band bottom.", "At a charge of +2, its 2 nearest Zn (at first 2.65 Å away) move about 0.65 Å outwards, and its 2 nearest Mg (at first 2.78 Å away) move about 0.65 Å outwards. At a charge of 0, its 2 nearest Zn (at first 2.65 Å away) move by 0.2 to 0.5 Å inwards, and its 2 nearest Mg (at first 2.78 Å away) move about 0.5 Å inwards. At a charge of −1, with one unpaired electron and 46% of the atoms' spin on two Zn, its 2 nearest Zn (at first 2.65 Å away) move by 0.4 to 0.7 Å inwards, and its 2 nearest Mg (at first 2.78 Å away) move about 0.7 Å inwards. At a charge of −2, one Zn atom nearby moves 1.1 Å towards the site, and then has 1 Mg at 2.72 Å and 3 Te at 2.84 to 3.25 Å, while one other Zn atom moves 1.0 Å towards the site.", "The charge −1 is stable by only 0.01 eV, which is within this method's error, so it may not be stable at all."]}, "run_times": {"this_property": ["Our DFT code, r²SCAN DFPT permittivity and Born charges with their ground state (8 atoms, 75 k-points, further k-points of its own for the field's response): 21 s on 16 vCPUs (AMD EPYC).", "Our DFT code, RPA@r²SCAN dielectric matrix at one q-point with its ground state (8 atoms, 4 k-points, 1,025 empty bands, 150 eV screening cutoff): 27 s on 16 vCPUs (AMD EPYC).", "Our DFT code, DD-RSH-CAM single point (8 atoms, 75 k-points): 58 s on 16 vCPUs (AMD EPYC).", "Our DFT code, DD-RSH-CAM's screened stand-in single point with band energies (8 atoms, 75 k-points, bands at 3 k-points): 84 s on 16 vCPUs (AMD EPYC).", "Our DFT code, r²SCAN single point, 2 runs (8 atoms): 8 s (36 k-points) and 10 s (147 k-points) on 4 vCPUs (AMD EPYC).", "Our DFT code, r²SCAN single point with band energies, 3 runs (8 atoms): from 8 s (36 k-points, bands at 3 k-points) to 14 s (36 k-points, bands at 39 k-points) on 4 vCPUs (AMD EPYC), summing to 34 s.", "Our DFT code, HSE06 single point with band energies (8 atoms, 75 k-points, bands at 3 k-points): 77 s on 16 vCPUs (AMD EPYC).", "Our DFT code, r²SCAN DFPT Γ-point phonons, permittivity and Born charges with their ground state (8 atoms, 75 k-points, further k-points of its own for the field's response): 46 s on 16 vCPUs (AMD EPYC).", "pydefect, finite-size charge corrections, 28 runs: 2 s each on 4 vCPUs, summing to 56 s.", "Its runs, timed or not, include those on the perfect crystal, and the semilocal search for the defect's structures."]}}